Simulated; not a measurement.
{"formula": "CuTe2Se2", "space_group": "C2/c", "property": "orbital make-up of the electronic states", "method": {"name": "r²SCAN+rVV10, with Löwdin's projections of the states", "program": "our DFT code", "known_error": "In our tests on 61 crystals, our DFT code and VASP agreed within 0.05 eV on a centre and 1 point on a share nine times in ten, but another choice of orbitals often changes a share by 10 to 60% of itself, and typically moves a centre by 0.1 eV, or by 0.3 for an early metal's d and 0.7 for a metal's p."}, "notes": ["Our DFT code projects the states on free atoms' orbitals, made orthogonal by Löwdin's method, and our own script averages over energy, so counts and shares are approximate.", "A shell's centre is the mean energy of the middle 80% of its filled states, over all its element's atoms, and its marks are the means around their 10% and 90% points. Its count includes its share of the bonds, so a formally empty shell has one too.", "Energies are from the Fermi level, and states are counted down to −12 eV, or −17 for Te 5s, Te 5p and Se 4p. A shell may have gaps between its marks, so its centre is a mean and needn't be a level. Weight in a distant band can pull a mark far out, and the centre too.", "Densities of states are of both spins, and are converged to about 5%, except beside narrow peaks and in dips. Those at the Fermi level are averaged over about 0.1 eV, so beside a steep edge they take in its tail.", "The rest of the states lies in shells that aren't named, such as most elements' outer s, or in no orbital, as between the atoms. Most metals' empty p shells aren't projected on, so their neighbours' counts and shares take in part of that weight.", "These states are calculated without spin–orbit coupling, which would split Se 4p and Te 5p."], "structure": {"cell": {"a": 11.485, "b": 5.239, "c": 8.624, "beta": 89.12}, "sites": [["Cu", "4e", 0, 0.1484, 0.25], ["Te", "8f", 0.1156, 0.453, 0.0715], ["Se", "8f", 0.1441, 0.1481, 0.8272]], "relaxed_in": "r²SCAN+rVV10", "starting_structure": "a calculated one from the Alexandria database"}, "values": {"filled_shells": {"Cu 3d": {"electrons_per_atom": 9.7, "centre_eV": -2.54, "lower_mark_eV": -3.7, "upper_mark_eV": -1.3}, "Te 5s": {"electrons_per_atom": 1.9, "centre_eV": -11.35, "lower_mark_eV": -14.2, "upper_mark_eV": -5.8}, "Te 5p": {"electrons_per_atom": 3.9, "centre_eV": -3.43, "lower_mark_eV": -7.0, "upper_mark_eV": -0.7}, "Se 4p": {"electrons_per_atom": 4.5, "centre_eV": -3.11, "lower_mark_eV": -6.0, "upper_mark_eV": -0.7}}, "states_at_the_fermi_level_per_eV_per_atom": 0.38, "mean_states_per_eV_per_atom_in_ranges_from_the_fermi_level": {"−1.5 to 0 eV": 0.73, "−0.3 to 0 eV": 0.51, "0 to 0.3 eV": 0.33, "0 to 1.5 eV": 0.23}, "shares_at_the_fermi_level_percent": {"Se 4p": 42, "Te 5p": 38, "Cu 3d": 13, "Te 5s": 3, "the rest": 5}, "states_at_the_fermi_level_per_eV_per_atom_of_its_element": {"Cu 3d": 0.24, "Te 5s": 0.032, "Te 5p": 0.36, "Se 4p": 0.4}}, "ground_state": {"method": "r²SCAN+rVV10", "program": "our DFT code", "energy_above_hull_meV_per_atom": 78, "magnetic_order": "none"}, "notes_on_the_results": {"notes": ["Within 1.5 eV of the Fermi level the density of states, per eV and atom and averaged over about 0.1 eV, is highest (0.97) at −1.45 eV. Within 1.5 eV of the Fermi level it is lowest (0.13) at +0.65 eV."]}, "run_times": {"this_property": ["Our DFT code, r²SCAN+rVV10 single point with density of states (10 atoms, 256 k-points, 1,568-point k-mesh for the density of states): 65 s on 16 vCPUs (AMD EPYC)."]}}